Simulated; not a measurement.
{"formula": "BaPd2In2", "space_group": "I4/mmm", "property": "relaxed structure and formation energy", "method": {"name": "r²SCAN", "program": "dft", "known_error": "On alloys and other crystals with few anions or none in our tests, it missed measured formation enthalpies by 0.05 eV per atom and volumes by 1.5% on average. Its competing phases and elements may have used any of our builds. Put on one zero, their energies agreed within 0.13 meV per atom in nine of ten, but about one magnetic run in fifty ended in another state."}, "notes": ["A learned potential took the relaxation's first steps, and DFT finished it. No distortion of lower symmetry was looked for, except any that an order of spins or orbitals brings, so the crystal may be unstable against one.", "The hull is built from a list of measured and predicted phases of these elements, in the same method. Most of those were relaxed by a learned potential and then loosely by DFT, which in a few left the potential's cell as it was.", "In our tests the cohesive energies of 22 transition metals missed by 0.4 eV per atom on average, and a compound carries its elements' errors in proportion.", "The states at the Fermi level are averaged over about 0.1 eV.", "A label such as Pd1 counts that element's sites, in the structure's order.", "The formation energy is relative to bcc Ba, fcc Pd (ferromagnetic in r²SCAN, unlike the real metal; the moments lower that metal by about 10 meV per Pd atom) and tetragonal In."], "values": {"formation_energy_eV_per_atom": -0.665, "energy_above_hull_meV_per_atom": 33, "cohesive_energy_eV_per_atom": 3.67, "band_gap_eV": 0.0, "states_at_fermi_level_per_eV_per_atom": 0.47, "unenhanced_sommerfeld_coefficient_mJ_per_K2_per_mol_of_atoms": 1.11, "density_g_per_cm3": 7.76, "volume_Å3_per_atom": 24.8, "magnetic_order": "none", "dimensions_of_bonding": 3, "is_polar": false, "nearest_neighbours_Å": {"Pd–In": 2.71, "Ba–Pd": 3.5}, "neighbours": {"Ba": "8 Pd (4 at 3.50 and 4 at 3.68 Å) and 9 In (4 at 3.63, 4 at 3.72 and 1 at 3.81 Å)", "Pd1": "4 In at 2.71 Å, 4 Pd at 3.39 Å and 4 Ba at 3.50 Å", "Pd2": "5 In (1 at 2.72 and 4 at 2.78 Å), 1 Pd at 2.82 Å and 4 Ba at 3.68 Å", "In1": "4 Pd at 2.78 Å, 4 In at 3.39 Å and 4 Ba at 3.72 Å", "In2": "5 Pd (4 at 2.71 and 1 at 2.72 Å) and 5 Ba (4 at 3.63 and 1 at 3.81 Å)"}, "lowest_mixture_of_other_formulas": [{"formula": "BaPd3In2", "space_group": "P6mm", "share_of_atoms": 0.6, "formation_energy_eV_per_atom": -0.707, "structure_is_from": "our own calculations"}, {"formula": "BaPdIn2", "space_group": "Cmcm", "share_of_atoms": 0.4, "formation_energy_eV_per_atom": -0.685, "structure_is_from": "the Materials Project"}], "energy_above_that_mixture_meV_per_atom": 33}, "structure": {"cell": {"a": 4.796, "c": 21.566}, "sites": [["Ba", "4e", 0, 0, 0.1317], ["Pd", "4d", 0, 0.5, 0.25], ["Pd", "4e", 0, 0, 0.4345], ["In", "4c", 0, 0.5, 0], ["In", "4e", 0, 0, 0.3083]], "relaxed_in": "r²SCAN", "before_relaxation": {"source": "a calculated one from the Alexandria database", "space_group": "I4/mmm", "cell": {"a": 4.84, "c": 21.741}, "sites": [["Ba", "4e", 0, 0, 0.1322], ["Pd", "4d", 0, 0.5, 0.25], ["Pd", "4e", 0, 0, 0.4343], ["In", "4c", 0, 0.5, 0], ["In", "4e", 0, 0, 0.3087]]}}, "notes_on_the_results": {"notes": ["Another structure of this formula, one from Alexandria in space group P4/nmm, lies 15 meV per atom below the crystal. That structure has a formation energy of −0.680 eV per atom and 24.7 Å³ per atom, and is listed with 10 atoms in its primitive cell. On its own mesh of k-points, that structure's gap is zero in r²SCAN.", "No lower state came from starting with parallel spins."]}, "run_times": {"relaxation_and_ground_state": ["The learned potential PET-MAD, first guess at the structure, which DFT may not use (10 atoms): 15 s on 4 vCPUs (Intel Xeon).", "r²SCAN single point, 5 runs (10 atoms): from 12 s (128 k-points, light settings) to 31 s (512 k-points) on 4 vCPUs (Intel Xeon), summing to 2.0 min.", "r²SCAN relaxation (10 atoms, 243 k-points, 4 steps): 10 s on 16 vCPUs (Intel Xeon).", "r²SCAN single point with band energies (10 atoms, 243 k-points, bands at 87 k-points): 10 s on 16 vCPUs (AMD EPYC).", "Together these used 14 vCPU-minutes."]}}